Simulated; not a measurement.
{"formula": "TeO3", "space_group": "R-3c", "property": "point defect", "of": {"defect": "Sb on Te's site"}, "method": {"name": "r²SCAN supercell at one k-point, searched from several starting structures in PBEsol, corrected for its size, and set against HSE06's band edges", "program": "VASP 6.6.1, with our DFT code for the band edges and the permittivity, and pydefect 0.10.1 for the correction", "known_error": "Twenty-four acceptors' levels were 0.26 eV from measured ones on average, and mostly too deep, and localised holes were up to 0.8 eV too deep; formation energies were 0.5 eV off for Schottky and Frenkel pairs, nearly all in halides, and a like calculation of neutral oxygen vacancies was 0.8 eV off."}, "notes": ["Charges from +1 to −1 were calculated, in a supercell of 64 atoms whose images lie 9.9 Å apart. There, at one mean-value k-point, away from Γ, VASP relaxed seven defect structures with PBEsol, and then, with r²SCAN, the best at each charge that the defect held. A relaxation stops, often at its first step in the second functional, once it is predicted to gain under 4 meV more in the first or 8 meV in the second, and that gain is counted. One that runs out of steps may have up to 50 meV left. The size correction (after Kumagai and Oba) uses a static permittivity of 11.6 to 14.7 by axis.", "The remaining notes are on the crystal's structure and ground state.", "The gap in r²SCAN is typically 20 to 30% too narrow, by our tests."], "caution": "Some of these results are doubtful; see the notes after them.", "structure": {"cell": {"a": 4.945, "c": 13.079}, "sites": [["Te", "6b", 0, 0, 0], ["O", "18e", 0.3644, 0, 0.25]], "relaxed_in": "r²SCAN", "starting_structure": "a measured one from the Crystallography Open Database"}, "values": {"host_band_gap_eV": 2.93, "stable_charges": [0, -1], "further_charges_may_be_stable": true, "transition_levels": [{"charges": "0/-1", "above_valence_band_eV": 1.03, "below_conduction_band_eV": 1.9, "kind": "hole localised at the defect"}], "formation_energy_with_fermi_level_at_valence_band_top_eV": {"+1": 2.07, "0": 1.9, "-1": 2.93}, "formation_energy_with_fermi_level_in_mid_gap_eV": 1.47, "growth_for_these_energies": {"chemical_potentials_from_elements_at_0_K_eV": {"Sb": -4.03, "Te": -2.39}, "in_equilibrium_with": ["solid Te₂O₅ from the Materials Project", "solid Sb₂O₃(TeO₃)₂ from the Materials Project"]}, "unpaired_electrons": {"0": 1, "-1": 0}, "capture_of_a_carrier": {"charge_before": 0, "captures": "electron", "zero_phonon_line_eV": 1.9, "relaxation_energy_eV": 1.03, "mean_phonon_energy_meV": 55, "huang_rhys_factor": 18.6, "classical_barrier_to_nonradiative_capture_eV": 0.18, "emission_peak_if_radiative_eV": 0.87, "emission_width_at_300_K_eV": 0.63}}, "ground_state": {"method": "r²SCAN", "program": "our DFT code", "energy_above_hull_meV_per_atom": 0, "magnetic_order": "none"}, "notes_on_the_results": {"notes": ["Aligned by the mean electrostatic potential, HSE06's valence-band top lies 0.90 eV below r²SCAN's, and its conduction-band bottom 0.14 eV above r²SCAN's, whose gap is 1.90 eV with the supercell's settings. These values leave out spin–orbit coupling, which hardly changes the ground state's gap. Unless it is said below, a deep level stays put while those edges move, so its depth changes by that edge's shift.", "At the level (0/−1) the hole is localised on a single O (one with 1 Sb and 1 Te neighbours). Its energy is taken from the orbital that it empties, in the distorted cell with that orbital filled, since r²SCAN would spread it out, and moves with the valence-band top from r²SCAN to HSE06. It isn't known whether the defect can turn positive, since no starting structure put a second hole into the first one's distortion.", "At a charge of −1, it has 6 O at 1.95 Å, where Te had 6 O at 1.92 Å. At a charge of 0 the defect has the localised hole. 75% of its orbital is on one O. The O's bond to Te, of 1.87 Å, lengthens by 0.12 Å, and its bond to Sb, of 1.95 Å, lengthens by 0.13 Å.", "At a charge of +1 it or the atoms near it can rearrange, but the best such structure that was found misses being stable by 0.17 eV where it comes nearest: it has 6 O at 1.88 to 2.08 Å, where Te had 6 O at 1.92 Å, and lies 0.3 Å off the site, and one O atom has moved 0.8 Å off its site.", "By these energies the crystal can't form from O₂ at 1000 K and 1 bar (−1.10 eV for O), so the growth that needs the least of that gas is taken, whether or not it is the best.", "At a charge of 0 the defect can capture an electron from the conduction-band bottom, which frees 1.90 eV. The atoms then move, by 2.2 amu^½ Å in mass-weighted distance, and give 1.03 eV to phonons, so the emission peaks at 0.87 eV. Of that relaxation, 0.32 eV is the correction for the cell's size, mostly for the ions' polarisation beyond it. The motion and its forces are only those within the cell. By the forces that set off that motion, the phonons' mean energy is 55 meV, and so the Huang–Rhys factor is 19. That makes the band 0.56 eV wide at half its height in the cold, and 0.63 eV at 300 K. The two states' parabolas cross 0.18 eV up, which is the classical barrier to capture without light. Any error in HSE06's gap passes into these energies. Stiff modes rule the phonons' mean energy, so the Huang–Rhys factor is a lower bound. In our tests in GaN, this method's emission peaks were 0.15 to 0.9 eV too low.", "By this method a hole also traps itself in the perfect crystal, by 0.48 eV, so no more than the rest of its depth binds it to the defect.", "Only the nearest neighbours are listed, so longer bonds may be left out. HSE06 often makes so wide a gap too narrow, by a few tenths of an eV or, in the widest, by over 2 eV, so levels may lie further from one edge or both than is given, and one just inside the true gap may be missed. The edges' error also passes into the formation energies of charged states, and of those with a shallow or localised carrier."]}, "run_times": {"this_property": ["Our DFT code, r²SCAN single point (8 atoms, 100 k-points): 5 s on 4 vCPUs (AMD EPYC).", "Our DFT code, HSE06 single point with band energies (8 atoms, 100 k-points, bands at 2 k-points): 22 s on 16 vCPUs (AMD EPYC).", "Our DFT code, r²SCAN single point with band energies (8 atoms, 6×6×6 k-mesh, bands at 4 k-points): 5 s on 4 vCPUs (AMD EPYC).", "Our DFT code, r²SCAN DFPT Γ-point phonons, permittivity and Born charges with their ground state (8 atoms, 196 k-points, 196-point k-mesh for the density and further k-points of its own for the field's response): 22 s on 16 vCPUs (AMD EPYC).", "pydefect, finite-size charge corrections, 10 runs: 2 to 3 s each on 4 vCPUs (AMD EPYC), summing to 27 s.", "Its runs, timed or not, include those on the perfect crystal, and any on an element, but not those behind its hull of competing phases."]}}